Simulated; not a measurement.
{"formula": "SrIr3Si7", "space_group": "R-3c", "property": "relaxed structure and formation energy", "method": {"name": "r²SCAN", "program": "dft", "known_error": "On alloys and other crystals with few anions or none in our tests, it missed measured formation enthalpies by 0.05 eV per atom and volumes by 1.5% on average. Its competing phases and elements may have used any of our builds. Put on one zero, their energies agreed within 0.13 meV per atom in nine of ten, but about one magnetic run in fifty ended in another state."}, "notes": ["A learned potential took the relaxation's first steps, and DFT finished it. No distortion of lower symmetry was looked for, except any that an order of spins or orbitals brings, so the crystal may be unstable against one.", "The values with spin–orbit coupling rest on a further run, with no atom moved. All the others leave it out.", "The hull is built from a list of measured and predicted phases of these elements, in the same method. Most of those were relaxed by a learned potential and then loosely by DFT, which in a few left the potential's cell as it was.", "In our tests the cohesive energies of 22 transition metals missed by 0.4 eV per atom on average, and a compound carries its elements' errors in proportion.", "The states at the Fermi level are averaged over about 0.1 eV.", "A label such as Si1 counts that element's sites, in the structure's order.", "The formation energy is relative to fcc Sr (ferromagnetic in r²SCAN, unlike the real metal; the moments lower that metal by about 8 meV per Sr atom), fcc Ir and diamond Si.", "Our list of phases has no other structure of this formula, so none was compared."], "structure": {"cell": {"a": 7.666, "c": 20.2}, "sites": [["Sr", "6b", 0, 0, 0], ["Ir", "18e", 0.3186, 0, 0.25], ["Si", "6a", 0, 0, 0.25], ["Si", "36f", 0.0124, 0.1998, 0.1379]], "relaxed_in": "r²SCAN", "before_relaxation": {"source": "a calculated one from the Alexandria database", "space_group": "R-3c", "cell": {"a": 7.702, "c": 20.333}, "sites": [["Sr", "6b", 0, 0, 0], ["Ir", "18e", 0.318, 0, 0.25], ["Si", "6a", 0, 0, 0.25], ["Si", "36f", 0.0128, 0.2016, 0.1375]]}}, "values": {"formation_energy_eV_per_atom": -0.604, "energy_above_hull_meV_per_atom": 12, "cohesive_energy_eV_per_atom": 5.68, "band_gap_eV": 0.0, "states_at_fermi_level_per_eV_per_atom": 0.25, "unenhanced_sommerfeld_coefficient_mJ_per_K2_per_mol_of_atoms": 0.59, "density_g_per_cm3": 8.34, "volume_Å3_per_atom": 15.58, "magnetic_order": "none", "formation_energy_with_spin_orbit_eV_per_atom": -0.597, "band_gap_with_spin_orbit_eV": 0.0, "states_at_fermi_level_with_spin_orbit_per_eV_per_atom": 0.24, "dimensions_of_bonding": 3, "is_polar": false, "nearest_neighbours_Å": {"Ir–Si": 2.44, "Sr–Ir": 3.11}, "neighbours": {"Sr": "6 Ir at 3.11 Å and 12 Si (6 at 3.16 and 6 at 3.22 Å)", "Ir": "7 Si at 2.44 to 2.55 Å and 2 Sr at 3.11 Å", "Si1": "3 Ir at 2.44 Å and 6 Si at 2.71 Å", "Si2": "3 Ir (1 at 2.46, 1 at 2.50 and 1 at 2.55 Å), 5 Si at 2.57 to 2.83 Å and 2 Sr at 3.16 and 3.22 Å"}, "lowest_mixture_of_other_formulas": [{"formula": "Ir3Si5", "space_group": "P2_1/c", "share_of_atoms": 0.485, "formation_energy_eV_per_atom": -0.666, "structure_is_from": "the Materials Project"}, {"formula": "SrIrSi3", "space_group": "I4mm", "share_of_atoms": 0.455, "formation_energy_eV_per_atom": -0.645, "structure_is_by_analogy": true}, {"formula": "Si", "share_of_atoms": 0.061}], "energy_above_that_mixture_meV_per_atom": 12}, "notes_on_the_results": {"notes": ["The relaxed crystal is itself among the listed phases, one built by analogy with a form of CaIr₃Si₇.", "No moments survive from a start with parallel spins."]}, "run_times": {"relaxation_and_ground_state": ["The learned potential PET-MAD, first guess at the structure, which DFT may not use (22 atoms): 19 s on 4 vCPUs (AMD EPYC).", "r²SCAN single point, 2 runs (22 atoms): 11 s (3×3×3 k-mesh, spin-polarised) and 11 s (100 k-points, light settings) on 4 vCPUs (AMD EPYC).", "r²SCAN single point, 2 runs (22 atoms): 5 s (100 k-points, spin-polarised, light settings) and 10 s (320 k-points) on 16 vCPUs (AMD EPYC).", "r²SCAN relaxation (22 atoms, 5×5×5 k-mesh, 6 steps): 10 s on 16 vCPUs (AMD EPYC).", "r²SCAN single point with band energies (22 atoms, 5×5×5 k-mesh, bands at 90 k-points): 17 s on 16 vCPUs (AMD EPYC).", "r²SCAN single point with density of states (22 atoms, 4×4×4 k-mesh, 8×8×8 k-mesh for the density of states): 11 s on 16 vCPUs (AMD EPYC).", "r²SCAN+SOC single point with density of states (22 atoms, 4×4×4 k-mesh, 8×8×8 k-mesh for the density of states): 38 s on 16 vCPUs (Intel Xeon).", "Together these used 27 vCPU-minutes."]}}